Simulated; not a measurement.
{"formula": "Ga2S3", "space_group": "Imm2", "property": "point defect", "of": {"defect": "Ga on S's site", "site": ["S", "4d", 0, 0.3337, 0.236]}, "method": {"name": "HSE06 supercell at one k-point, with the atoms held where r²SCAN left them after a search in PBEsol, and corrected for its size", "program": "VASP 6.6.1, with our DFT code for the band gap and the permittivities, and pydefect 0.10.1 for the correction"}, "notes": ["The remaining notes are on the crystal's structure and ground state.", "The gap in r²SCAN is typically 20 to 30% too narrow, by our tests."], "caution": "Some of these results are doubtful; see the notes after them.", "values": {"host_band_gap_eV": 2.58, "stable_charges": [1, -1], "further_charges_may_be_stable": true, "transition_levels": [{"charges": "+1/-1", "above_valence_band_eV": 1.11, "below_conduction_band_eV": 1.47}]}, "structure": {"cell": {"a": 3.677, "b": 11.139, "c": 5.365}, "sites": [["Ga", "4d", 0, 0.1592, 0], ["S", "2a", 0, 0, 0.2434], ["S", "4d", 0, 0.3337, 0.236]], "relaxed_in": "r²SCAN", "starting_structure": "a calculated one from the Alexandria database"}, "ground_state": {"method": "r²SCAN", "program": "our DFT code", "energy_above_hull_meV_per_atom": 0, "magnetic_order": "none"}, "notes_on_the_results": {"notes": ["Charges from +1 to −3 were calculated, in a supercell of 50 atoms whose images lie 11.1 Å apart. There, at one mean-value k-point, away from Γ, VASP relaxed 17 defect structures with PBEsol, and then, with r²SCAN, the best at each charge that the defect held. A relaxation stops, often at its first step in the second functional, once it is predicted to gain under 4 meV more in the first or 8 meV in the second, and that gain is counted. One that runs out of steps may have up to 50 meV left. The size correction (after Kumagai and Oba) uses a static permittivity of 7.8 to 11.1 by axis. Of two sites it is on the one that is lowest at a charge of −3, by 0.18 eV in PBEsol. Its other charges were started only there, and on another site its levels may differ.", "VASP then ran HSE06 on five of the defect's structures and on the perfect cell, with the atoms held. Those are the states that were stable in r²SCAN or might become so, and the hybrid hasn't tested any other charge. The valence-band top is the perfect cell's highest level, moved by r²SCAN's step from its k-point to the true top, and the gap of 2.6 eV is HSE06's by our DFT code.", "As the Fermi level rises through the gap, the defect's charge seems to go from +1 to −1. (+1/−1) lies 1.11 eV above the valence-band top and 1.47 eV below the conduction-band bottom. It takes more than one electron at once (negative U), and there the charge 0 lies 0.37 eV higher.", "Counting from the valence-band top, the study from r²SCAN's energies, in the same gap, has (+1/−1) at 1.03 eV; (−1/−2) at 2.52 eV.", "At a charge of −1, it has 3 Ga at 2.37 Å, where S had 3 Ga at 2.32 Å. At a charge of +1, it has 3 S at 2.38 to 2.79 Å and 1 Ga at 2.66 Å, where S had 3 Ga at 2.32 Å (of which 2 Ga are now 3.61 Å away), and lies 2.0 Å off the site.", "At a charge of +1 it has moved so far that it is really an interstitial beside a vacancy. Only the nearest neighbours are listed, so longer bonds may be left out.", "The study in r²SCAN has these doubts, which the hybrid hasn't tested. A separate search, for the crystal's doping limits, found this defect lower, with a formation energy at the valence-band top of 3.67 eV at a charge of −1, though perhaps on another site. So a stable charge or a level may be missing or wrong here.", "HSE06 often makes so wide a gap too narrow, by a few tenths of an eV or, in the widest, by over 2 eV, so levels may lie further from one edge or both than is given, and one just inside the true gap may be missed.", "Another form of this crystal is 3 meV per atom lower, so this one may be unstable to a distortion that this supercell can't hold."], "on_the_method": {"known_error": "This sort of defect wasn't checked systematically, but donors' levels deeper than 0.1 eV were 0.3 eV from measured ones on average, and anion vacancies' 0.5 eV."}}, "run_times": {"this_property": ["Our DFT code, r²SCAN single point (5 atoms, 72 k-points): 5 s on 4 vCPUs (AMD EPYC).", "Our DFT code, HSE06 single point with band energies (5 atoms, 72 k-points, bands at 2 k-points): 21 s on 16 vCPUs (AMD EPYC).", "Our DFT code, r²SCAN single point with band energies (5 atoms, 243 k-points, bands at 4 k-points): 7 s on 4 vCPUs (AMD EPYC).", "Our DFT code, r²SCAN DFPT Γ-point phonons, permittivity and Born charges with their ground state (5 atoms, 128 k-points, further k-points of its own for the field's response): 19 s on 16 vCPUs (AMD EPYC).", "pydefect, finite-size charge corrections, 22 runs: 2 to 3 s each on 4 vCPUs (AMD EPYC), summing to 50 s.", "Its runs, timed or not, include those on the perfect crystal, and the semilocal search for the defect's structures."]}}